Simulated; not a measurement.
{"formula": "GdNi2Sn2", "space_group": "P4/nmm", "property": "phonon spectrum", "method": {"name": "harmonic phonons by finite displacements in r²SCAN", "program": "Our DFT code for the forces and phonopy 4.13 for the interpolation, with our own scripts for the force constants and sums", "known_error": "In our tests of r²SCAN, 11 of 136 crystals with a measured structure had an imaginary mode, and in 7 crystals whose lowest mode was at 20i to 73i cm⁻¹, VASP's lay within 9 cm⁻¹ of it."}, "notes": ["The force constants are from frozen waves at 10 distinct wavevectors, on a superlattice that is at least 12 Å across.", "The k-mesh stands for a supercell 45 Å across, and not the 48 or more that we aim at in a metal, to keep within our limits on one calculation's memory and time.", "Its magnetic state has less symmetry than its space group, as has any distortion that comes with it, which can split modes, and where it makes two kinds of one named point, the softer is listed.", "The electrons are smeared by 0.15 eV, which weakens any anomaly that comes from the Fermi surface.", "The zone's boundary is listed only where a wave doubles the cell.", "The k-points can move a metal's low modes far: in our tests a denser mesh raised one by half in one metal, and made a large imaginary one real in another.", "The dispersion's lines are in the reciprocal axes of the conventional cell, and run from Γ up to the wave that doubles the primitive cell. A point with * is interpolated, which is least sure for the lowest branches, and can make a real mode imaginary. The moments make some equivalent directions unlike. Each line is only one of those, and its indices don't say which.", "A negative frequency is an imaginary one.", "The values leave out spin–orbit coupling.", "The remaining notes are on the crystal's structure and ground state.", "r²SCAN can choose the wrong magnetic order in a metal."], "caution": "Some of these results are doubtful; see the notes after them.", "values": {"has_imaginary_modes": true, "most_imaginary_frequency_cm-1": -33, "most_imaginary_at": "Z", "highest_frequency_cm-1": 255, "optical_frequencies_at_gamma_cm-1": [-28, -27, 52, 52, 78, 82, 82, 90, 104, 104, 104, 104, 113, 128, 134, 158, 200, 200, 200, 213, 213, 216, 216, 229, 229, 245, 248], "frequencies_at_zone_boundary_cm-1": {"Z": [-33, -32, 32, 32, 44, 45, 60, 61, 89, 91, 91, 92, 92, 98, 110, 110, 114, 158, 158, 196, 200, 201, 213, 213, 216, 216, 229, 229, 245, 248], "X": [38, 38, 55, 55, 64, 64, 73, 73, 80, 80, 89, 89, 110, 110, 118, 118, 155, 155, 187, 187, 195, 195, 201, 201, 209, 209, 215, 215, 249, 249], "R": [38, 38, 55, 55, 65, 65, 75, 75, 79, 79, 88, 88, 110, 110, 118, 118, 154, 154, 186, 186, 193, 193, 202, 202, 209, 209, 215, 215, 249, 249], "M": [46, 47, 52, 52, 71, 71, 73, 73, 77, 78, 105, 106, 122, 122, 154, 155, 158, 158, 176, 177, 187, 187, 194, 194, 201, 201, 210, 210, 255, 255], "A": [55, 56, 57, 57, 58, 58, 76, 76, 82, 83, 104, 104, 122, 122, 153, 154, 157, 157, 176, 177, 187, 187, 198, 198, 199, 199, 210, 210, 255, 255]}, "dispersion_cm-1": {"(ζ, 0, 0)": {"ζ = 0": [-28, -27, 0, 0, 0, 52, 52, 78, 81, 82, 90, 104, 104, 104, 104, 113, 128, 134, 158, 200, 200, 200, 213, 213, 216, 216, 229, 229, 245, 248], "ζ = 1/4*": [-9, 24, 36, 56, 61, 61, 73, 78, 79, 81, 89, 94, 95, 99, 110, 122, 145, 145, 163, 195, 202, 203, 204, 206, 210, 213, 217, 226, 248, 249], "ζ = 1/2": [38, 38, 55, 55, 64, 64, 73, 73, 80, 80, 89, 89, 110, 110, 118, 118, 155, 155, 187, 187, 195, 195, 201, 201, 209, 209, 215, 215, 249, 249]}, "(ζ, ζ, 0)": {"ζ = 0": [-28, -27, 0, 0, 0, 52, 52, 78, 81, 82, 90, 104, 104, 104, 104, 113, 128, 134, 158, 200, 200, 200, 213, 213, 216, 216, 229, 229, 245, 248], "ζ = 1/4": [27, 38, 51, 58, 58, 70, 75, 82, 83, 87, 97, 102, 106, 109, 120, 121, 145, 151, 163, 195, 198, 199, 201, 207, 207, 209, 210, 219, 250, 252], "ζ = 1/2": [46, 47, 52, 52, 71, 71, 73, 73, 77, 78, 105, 106, 122, 122, 154, 155, 158, 158, 176, 177, 187, 187, 194, 194, 201, 201, 210, 210, 255, 255]}, "(0, 0, ζ)": {"ζ = 0": [-28, -27, 0, 0, 0, 52, 52, 78, 81, 82, 90, 104, 104, 104, 104, 113, 128, 134, 158, 200, 200, 200, 213, 213, 216, 216, 229, 229, 245, 248], "ζ = 1/4*": [-31, -31, 22, 23, 33, 49, 49, 74, 85, 85, 91, 98, 98, 108, 108, 108, 113, 150, 158, 198, 200, 201, 213, 213, 216, 216, 229, 229, 245, 248], "ζ = 1/2": [-33, -32, 32, 32, 44, 45, 60, 61, 89, 91, 91, 92, 92, 98, 110, 110, 114, 158, 158, 196, 200, 201, 213, 213, 216, 216, 229, 229, 245, 248]}}, "density_of_states": {"bin_width_cm-1": 20, "percent_of_modes": [1, 5, 8, 12, 13, 9, 6, 6, 3, 11, 18, 2, 7], "percent_imaginary": 0.8}, "mean_frequency_cm-1": null, "zero_point_energy_meV_per_atom": null, "vibrational_entropy_J_per_K_mol_atoms": null, "isochoric_heat_capacity_J_per_K_mol_atoms": null}, "structure": {"origin_choice": 2, "cell": {"a": 4.365, "c": 10.104}, "sites": [["Gd", "2c", 0.25, 0.25, 0.2373], ["Ni", "2a", 0.75, 0.25, 0], ["Ni", "2c", 0.25, 0.25, 0.629], ["Sn", "2b", 0.75, 0.25, 0.5], ["Sn", "2c", 0.25, 0.25, 0.8741]], "relaxed_in": "r²SCAN", "starting_structure": "a calculated one from the Open Quantum Materials Database"}, "ground_state": {"method": "r²SCAN", "program": "our DFT code", "energy_above_hull_meV_per_atom": 0, "magnetic_order": "antiferromagnetic"}, "notes_on_the_results": {"notes": ["The imaginary modes weren't calculated again with more k-points, although too few can make one where the bands are steep.", "There are imaginary modes at 2 of the 10 wavevectors that were calculated. The lowest calculated mode is 33i cm⁻¹ at Z. It has 46% of its kinetic energy on Sn, 35% on Ni and 19% on Gd, and moves the atoms mostly perpendicular to c. Ni moves furthest. So in r²SCAN the crystal would distort at 0 K, but that functional can invent such a mode in a magnetic metal. In our test it gave a stable ferromagnet (hcp Co) a mode of about 250i cm⁻¹ in two codes, where PBEsol has a real one at 266 cm⁻¹.", "The sums over the modes don't count as values, since they need every mode to be real. With every imaginary mode, which is 0.8% of all, taken as a real one of the same size, the sums over the zone give a mean frequency of 136 cm⁻¹, a zero-point energy of 25.2 meV per atom, and at 298 K an entropy of 40.1 and a heat capacity of 23.9 J/(K·mol of atoms). The lowest gap in the spectrum runs from 229 to 245 cm⁻¹.", "The forces are those of its calculated antiferromagnetic order at 0 K."]}, "run_times": {"this_property": ["Our DFT code, r²SCAN single point, 64 runs (spin-polarised): from 76 s (20 atoms, 192 k-points) to 13 min (40 atoms, 96 k-points) on 16 vCPUs, summing to 7.7 h.", "phonopy, phonon spectrum and thermal properties from given force constants (10 atoms): 2 s on 4 vCPUs (Intel Xeon).", "phonopy, phonon density of states from given force constants (10 atoms): 2 s on 4 vCPUs (Intel Xeon).", "phonopy, phonon dispersion from given force constants (10 atoms): 2 s on 4 vCPUs (Intel Xeon).", "Together these used 123 vCPU-hours."]}}